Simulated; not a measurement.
{"material": "amorphous Hf₀.₉Zn₀.₁O₁.₁₆N₀.₅ on 4H-SiC", "family": "amorphous insulators on GaN and silicon carbide", "design": {"channel": "4H-SiC", "host": "Hf", "guest": "Zn", "share": 0.1, "nitrogen": 0.3}, "what": "one periodic stack of amorphous Hf₀.₉Zn₀.₁O₁.₁₆N₀.₅ and 4H-SiC(0001), with two interfaces", "formula": "Hf34Zn4C120H24N22O51Si120", "method": "Quenched from the melt with the learned potential PET-MAD, and partly relaxed in r²SCAN with the channel's inner planes held. The barriers use this stack's line-up, HSE06 edges for the channel, and dielectric-dependent PBE0 edges for the vibrating glass. The channel is two mirrored halves, whose backs are capped with hydrogen and face each other across a gap.", "check_against_measurements": {"summary": "Barriers for holes were compared with 18 photoemission values from three groups, mostly of simple oxides on GaN. A change of insulator within one group's values was 0.63 eV off, against 1.03 eV for predicting no change, but among the metal oxides alone it was hardly better than predicting no change. Barriers for electrons failed the same check (1.6 eV off, no better than no change), and oxynitrides, the interface's own dipole and the other properties are unchecked.", "properties": {"barrier for holes": {"bar": "missed, with an error in a change of 0.63 eV, where 0.5 was allowed and predicting no change gives 1.03", "least_change_taken_as_resolved": "0.65 eV"}}, "failed": {"barrier for electrons": "an error in a change of 1.63 eV, against a bar of 0.50 and 1.60 for predicting no change"}}, "known_limit": "Against 12 measured cases on GaN and SiC, ten of this method's conduction edges were within about 0.8 eV, as often high as low. MgO's was about 3 eV too low, and that of an oxide of Al and Ti 1.5 eV too high. So a change in the barrier for electrons between insulators was no better than predicting none.", "caveats": ["By our own rule, a cell is partly crystallised if its cations' strongest Bragg peak is over half a perfect crystal's. Glassy ones have 0.15 to 0.4 of it, and some lie between.", "The hybrid's gaps of these glasses can miss those of real films by about 2 eV either way. Silica's is 9.9 eV against a measured 8.9 (Afanas'ev and Stesmans, 2000), and MgO's barriers on GaN are 2.3 eV for holes and 0.1 for electrons, against a measured 1.2 and 2.8 (Supardan and colleagues, 2019)."], "against_photoemission": "This very pair wasn't compared. In the check's HfO₂ on 4H-SiC, the insulator's conduction edge over the channel's valence edge is 0.23 eV above one group's measured value, and the barrier for holes is 0.57 eV above one group's measured value. Nitrogen moves the valence edge, and this design may miss by another amount.", "quench_ps": 13.8, "partly_crystallised": false, "strongest_bragg_peak_of_the_cations": 0.299, "barriers_ev": {"electrons": 0.197, "holes": 0.975}, "r2scan_gap_at_one_k_point_ev": 2.5, "largest_force_left_ev_angstrom": 0.084, "structure_from_learned_potential": {"lattice_angstrom": [[9.228, 5.328, 0.0], [-9.228, 5.328, 0.0], [0.0, 0.0, 43.758]], "sites_fractional": [["Si", 0.9962, 0.4997, 0.6274], ["Si", 0.1591, 0.8322, 0.6281], ["Si", 0.9973, 0.0007, 0.6258], ["Si", 0.1663, 0.3356, 0.6258], ["Si", 0.3275, 0.6655, 0.626], ["Si", 0.3326, 0.1686, 0.6265], ["Si", 0.4982, 0.5012, 0.6261], ["Si", 0.661, 0.8291, 0.6249], ["Si", 0.5006, 0.0, 0.6258], ["Si", 0.6642, 0.3332, 0.6262], ["Si", 0.8261, 0.6661, 0.6261], ["Si", 0.8314, 0.1662, 0.6261], ["C", 0.1614, 0.6664, 0.6124], ["C", 0.331, 0.9996, 0.6133], ["C", 0.1656, 0.1674, 0.6123], ["C", 0.3316, 0.5013, 0.6118], ["C", 0.4953, 0.8317, 0.6116], ["C", 0.498, 0.3334, 0.6121], ["C", 0.6627, 0.6654, 0.6109], ["C", 0.8302, 0.9987, 0.6118], ["C", 0.6652, 0.1671, 0.6119], ["C", 0.8307, 0.5002, 0.6127], ["C", 0.9954, 0.833, 0.6122], ["C", 0.9981, 0.334, 0.6125], ["Si", 0.1654, 0.6666, 0.5691], ["Si", 0.3328, 0.9998, 0.5693], ["Si", 0.1666, 0.1668, 0.5688], ["Si", 0.3331, 0.5005, 0.5687], ["Si", 0.4989, 0.8329, 0.5685], ["Si", 0.4997, 0.3332, 0.5688], ["Si", 0.6661, 0.6664, 0.5683], ["Si", 0.8329, 0.9997, 0.5686], ["Si", 0.6664, 0.1667, 0.5687], ["Si", 0.8332, 0.5001, 0.569], ["Si", 0.9992, 0.8331, 0.569], ["Si", 0.9997, 0.3337, 0.569], ["C", 0.1667, 0.5, 0.5545], ["C", 0.3333, 0.8333, 0.5545], ["C", 0.1667, 1.0, 0.5545], ["C", 0.3333, 0.3333, 0.5545], ["C", 0.5, 0.6667, 0.5545], ["C", 0.5, 0.1667, 0.5545], ["C", 0.6667, 0.5, 0.5545], ["C", 0.8333, 0.8333, 0.5545], ["C", 0.6667, 1.0, 0.5545], ["C", 0.8333, 0.3333, 0.5545], ["C", 0.0, 0.6667, 0.5545], ["C", 0.0, 0.1667, 0.5545], ["Si", 0.1667, 0.5, 0.5112], ["Si", 0.3333, 0.8333, 0.5112], ["Si", 0.1667, 1.0, 0.5112], ["Si", 0.3333, 0.3333, 0.5112], ["Si", 0.5, 0.6667, 0.5112], ["Si", 0.5, 0.1667, 0.5112], ["Si", 0.6667, 0.5, 0.5112], ["Si", 0.8333, 0.8333, 0.5112], ["Si", 0.6667, 1.0, 0.5112], ["Si", 0.8333, 0.3333, 0.5112], ["Si", 0.0, 0.6667, 0.5112], ["Si", 0.0, 0.1667, 0.5112], ["C", 0.1667, 0.6667, 0.4968], ["C", 0.3333, 0.0, 0.4968], ["C", 0.1667, 0.1667, 0.4968], ["C", 0.3333, 0.5, 0.4968], ["C", 0.5, 0.8333, 0.4968], ["C", 0.5, 0.3333, 0.4968], ["C", 0.6667, 0.6667, 0.4968], ["C", 0.8333, 0.0, 0.4968], ["C", 0.6667, 0.1667, 0.4968], ["C", 0.8333, 0.5, 0.4968], ["C", 0.0, 0.8333, 0.4968], ["C", 0.0, 0.3333, 0.4968], ["Si", 0.1667, 0.6667, 0.4536], ["Si", 0.3333, 0.0, 0.4536], ["Si", 0.1667, 0.1667, 0.4536], ["Si", 0.3333, 0.5, 0.4536], ["Si", 0.5, 0.8333, 0.4536], ["Si", 0.5, 0.3333, 0.4536], ["Si", 0.6667, 0.6667, 0.4536], ["Si", 0.8333, 0.0, 0.4536], ["Si", 0.6667, 0.1667, 0.4536], ["Si", 0.8333, 0.5, 0.4536], ["Si", 0.0, 0.8333, 0.4536], ["Si", 0.0, 0.3333, 0.4536], ["C", 1.0, 0.5, 0.4394], ["C", 0.1667, 0.8333, 0.4394], ["C", 0.0, 0.0, 0.4394], ["C", 0.1667, 0.3333, 0.4394], ["C", 0.3333, 0.6667, 0.4394], ["C", 0.3333, 0.1667, 0.4394], ["C", 0.5, 0.5, 0.4394], ["C", 0.6667, 0.8333, 0.4394], ["C", 0.5, 1.0, 0.4394], ["C", 0.6667, 0.3333, 0.4394], ["C", 0.8333, 0.6667, 0.4394], ["C", 0.8333, 0.1667, 0.4394], ["Si", 1.0, 0.5, 0.3961], ["Si", 0.1667, 0.8333, 0.3961], ["Si", 0.0, 0.0, 0.3961], ["Si", 0.1667, 0.3333, 0.3961], ["Si", 0.3333, 0.6667, 0.3961], ["Si", 0.3333, 0.1667, 0.3961], ["Si", 0.5, 0.5, 0.3961], ["Si", 0.6667, 0.8333, 0.3961], ["Si", 0.5, 1.0, 0.3961], ["Si", 0.6667, 0.3333, 0.3961], ["Si", 0.8333, 0.6667, 0.3961], ["Si", 0.8333, 0.1667, 0.3961], ["C", 0.1667, 0.6667, 0.3817], ["C", 0.3333, 0.0, 0.3817], ["C", 0.1667, 0.1667, 0.3817], ["C", 0.3333, 0.5, 0.3817], ["C", 0.5, 0.8333, 0.3817], ["C", 0.5, 0.3333, 0.3817], ["C", 0.6667, 0.6667, 0.3817], ["C", 0.8333, 0.0, 0.3817], ["C", 0.6667, 0.1667, 0.3817], ["C", 0.8333, 0.5, 0.3817], ["C", 0.0, 0.8333, 0.3817], ["C", 0.0, 0.3333, 0.3817], ["H", 0.1667, 0.6667, 0.3572], ["H", 0.3333, 0.0, 0.3572], ["H", 0.1667, 0.1667, 0.3572], ["H", 0.3333, 0.5, 0.3572], ["H", 0.5, 0.8333, 0.3572], ["H", 0.5, 0.3333, 0.3572], ["H", 0.6667, 0.6667, 0.3572], ["H", 0.8333, 0.0, 0.3572], ["H", 0.6667, 0.1667, 0.3572], ["H", 0.8333, 0.5, 0.3572], ["H", 0.0, 0.8333, 0.3572], ["H", 0.0, 0.3333, 0.3572], ["Si", 0.001, 0.5078, 0.9986], ["Si", 0.168, 0.8385, 0.9996], ["Si", 0.9986, 0.0029, 0.9994], ["Si", 0.1692, 0.3377, 0.9991], ["Si", 0.3339, 0.6715, 0.001], ["Si", 0.3317, 0.1699, 0.9988], ["Si", 0.4993, 0.4986, 0.9988], ["Si", 0.6633, 0.8395, 0.0001], ["Si", 0.5017, 0.006, 0.9996], ["Si", 0.6658, 0.336, 0.0007], ["Si", 0.8358, 0.6719, 0.9991], ["Si", 0.8342, 0.1711, 0.0003], ["C", 0.1665, 0.6708, 0.0139], ["C", 0.3332, 0.0037, 0.0139], ["C", 0.1655, 0.1698, 0.0139], ["C", 0.3354, 0.5036, 0.0139], ["C", 0.498, 0.8374, 0.0149], ["C", 0.4991, 0.3352, 0.0141], ["C", 0.6665, 0.6694, 0.0126], ["C", 0.8324, 0.0039, 0.0144], ["C", 0.6684, 0.1706, 0.0146], ["C", 0.8342, 0.5048, 0.0137], ["C", 0.001, 0.8368, 0.0139], ["C", 0.0017, 0.3395, 0.0133], ["Si", 0.1664, 0.6673, 0.0575], ["Si", 0.3331, 0.0006, 0.0572], ["Si", 0.1664, 0.1672, 0.0571], ["Si", 0.3339, 0.5004, 0.0574], ["Si", 0.4997, 0.8341, 0.0577], ["Si", 0.4996, 0.3336, 0.0574], ["Si", 0.6666, 0.6668, 0.0569], ["Si", 0.8332, 0.0008, 0.0575], ["Si", 0.6669, 0.167, 0.0576], ["Si", 0.8338, 0.501, 0.0573], ["Si", 0.0003, 0.834, 0.0573], ["Si", 0.0003, 0.3345, 0.0571], ["C", 0.1667, 0.5, 0.0718], ["C", 0.3333, 0.8333, 0.0718], ["C", 0.1667, 1.0, 0.0718], ["C", 0.3333, 0.3333, 0.0718], ["C", 0.5, 0.6667, 0.0718], ["C", 0.5, 0.1667, 0.0718], ["C", 0.6667, 0.5, 0.0718], ["C", 0.8333, 0.8333, 0.0718], ["C", 0.6667, 1.0, 0.0718], ["C", 0.8333, 0.3333, 0.0718], ["C", 0.0, 0.6667, 0.0718], ["C", 0.0, 0.1667, 0.0718], ["Si", 0.1667, 0.5, 0.1151], ["Si", 0.3333, 0.8333, 0.1151], ["Si", 0.1667, 1.0, 0.1151], ["Si", 0.3333, 0.3333, 0.1151], ["Si", 0.5, 0.6667, 0.1151], ["Si", 0.5, 0.1667, 0.1151], ["Si", 0.6667, 0.5, 0.1151], ["Si", 0.8333, 0.8333, 0.1151], ["Si", 0.6667, 1.0, 0.1151], ["Si", 0.8333, 0.3333, 0.1151], ["Si", 0.0, 0.6667, 0.1151], ["Si", 0.0, 0.1667, 0.1151], ["C", 0.1667, 0.6667, 0.1295], ["C", 0.3333, 0.0, 0.1295], ["C", 0.1667, 0.1667, 0.1295], ["C", 0.3333, 0.5, 0.1295], ["C", 0.5, 0.8333, 0.1295], ["C", 0.5, 0.3333, 0.1295], ["C", 0.6667, 0.6667, 0.1295], ["C", 0.8333, 0.0, 0.1295], ["C", 0.6667, 0.1667, 0.1295], ["C", 0.8333, 0.5, 0.1295], ["C", 0.0, 0.8333, 0.1295], ["C", 0.0, 0.3333, 0.1295], ["Si", 0.1667, 0.6667, 0.1726], ["Si", 0.3333, 0.0, 0.1726], ["Si", 0.1667, 0.1667, 0.1726], ["Si", 0.3333, 0.5, 0.1726], ["Si", 0.5, 0.8333, 0.1726], ["Si", 0.5, 0.3333, 0.1726], ["Si", 0.6667, 0.6667, 0.1726], ["Si", 0.8333, 0.0, 0.1726], ["Si", 0.6667, 0.1667, 0.1726], ["Si", 0.8333, 0.5, 0.1726], ["Si", 0.0, 0.8333, 0.1726], ["Si", 0.0, 0.3333, 0.1726], ["C", 1.0, 0.5, 0.1869], ["C", 0.1667, 0.8333, 0.1869], ["C", 0.0, 0.0, 0.1869], ["C", 0.1667, 0.3333, 0.1869], ["C", 0.3333, 0.6667, 0.1869], ["C", 0.3333, 0.1667, 0.1869], ["C", 0.5, 0.5, 0.1869], ["C", 0.6667, 0.8333, 0.1869], ["C", 0.5, 1.0, 0.1869], ["C", 0.6667, 0.3333, 0.1869], ["C", 0.8333, 0.6667, 0.1869], ["C", 0.8333, 0.1667, 0.1869], ["Si", 1.0, 0.5, 0.2302], ["Si", 0.1667, 0.8333, 0.2302], ["Si", 0.0, 0.0, 0.2302], ["Si", 0.1667, 0.3333, 0.2302], ["Si", 0.3333, 0.6667, 0.2302], ["Si", 0.3333, 0.1667, 0.2302], ["Si", 0.5, 0.5, 0.2302], ["Si", 0.6667, 0.8333, 0.2302], ["Si", 0.5, 1.0, 0.2302], ["Si", 0.6667, 0.3333, 0.2302], ["Si", 0.8333, 0.6667, 0.2302], ["Si", 0.8333, 0.1667, 0.2302], ["C", 0.1667, 0.6667, 0.2446], ["C", 0.3333, 0.0, 0.2446], ["C", 0.1667, 0.1667, 0.2446], ["C", 0.3333, 0.5, 0.2446], ["C", 0.5, 0.8333, 0.2446], ["C", 0.5, 0.3333, 0.2446], ["C", 0.6667, 0.6667, 0.2446], ["C", 0.8333, 0.0, 0.2446], ["C", 0.6667, 0.1667, 0.2446], ["C", 0.8333, 0.5, 0.2446], ["C", 0.0, 0.8333, 0.2446], ["C", 0.0, 0.3333, 0.2446], ["H", 0.1667, 0.6667, 0.269], ["H", 0.3333, 0.0, 0.269], ["H", 0.1667, 0.1667, 0.269], ["H", 0.3333, 0.5, 0.269], ["H", 0.5, 0.8333, 0.269], ["H", 0.5, 0.3333, 0.269], ["H", 0.6667, 0.6667, 0.269], ["H", 0.8333, 0.0, 0.269], ["H", 0.6667, 0.1667, 0.269], ["H", 0.8333, 0.5, 0.269], ["H", 0.0, 0.8333, 0.269], ["H", 0.0, 0.3333, 0.269], ["Hf", 0.498, 0.8458, 0.8192], ["Hf", 0.8276, 0.1291, 0.8697], ["O", 0.663, 0.3313, 0.6639], ["O", 0.555, 0.4724, 0.8817], ["N", 0.649, 0.8414, 0.9612], ["N", 0.8108, 0.2683, 0.7795], ["O", 0.3909, 0.9596, 0.8332], ["O", 0.3127, 0.6645, 0.6638], ["Zn", 0.7685, 0.6261, 0.8772], ["O", 0.6674, 0.9972, 0.8445], ["N", 0.8991, 0.7796, 0.9009], ["Hf", 0.6502, 0.5859, 0.7995], ["O", 0.9855, 0.4238, 0.7227], ["Hf", 0.3254, 0.846, 0.6902], ["N", 0.8698, 0.33, 0.854], ["N", 0.4561, 0.0981, 0.7717], ["Hf", 0.0735, 0.4678, 0.8645], ["O", 0.3541, 0.0186, 0.7144], ["O", 0.2491, 0.6896, 0.7215], ["O", 0.6723, 0.2198, 0.7159], ["N", 0.3314, 0.1736, 0.9601], ["O", 0.5891, 0.7547, 0.9043], ["Hf", 0.2795, 0.8393, 0.871], ["Zn", 0.1888, 0.5265, 0.8015], ["O", 0.4909, 0.4876, 0.9603], ["O", 0.3428, 0.2456, 0.727], ["N", 0.5062, 0.0117, 0.9608], ["Hf", 0.64, 0.1064, 0.7572], ["N", 0.1494, 0.8321, 0.6673], ["O", 0.625, 0.4424, 0.7132], ["Hf", 0.021, 0.1675, 0.9334], ["O", 0.6088, 0.2747, 0.8365], ["O", 0.761, 0.8253, 0.713], ["O", 0.1692, 0.838, 0.9608], ["N", 0.0731, 0.9889, 0.7236], ["O", 0.5258, 0.9013, 0.7181], ["O", 0.3381, 0.6905, 0.8541], ["N", 0.1751, 0.3467, 0.9593], ["Zn", 0.4988, 0.6588, 0.9448], ["Hf", 0.813, 0.3973, 0.8141], ["Hf", 0.046, 0.9743, 0.8798], ["O", 0.8136, 0.6676, 0.6636], ["N", 0.1667, 0.1668, 0.9035], ["Hf", 0.163, 0.162, 0.6944], ["O", 0.652, 0.823, 0.6624], ["Hf", 0.8238, 0.3434, 0.9376], ["O", 0.2176, 0.1072, 0.7966], ["O", 0.1743, 0.9002, 0.9042], ["O", 0.01, 0.3459, 0.9072], ["N", 0.5937, 0.7063, 0.8321], ["Hf", 0.792, 0.8971, 0.7593], ["Hf", 0.9948, 0.7351, 0.8078], ["O", 0.8226, 0.154, 0.6634], ["Hf", 0.7049, 0.9891, 0.6911], ["Hf", 0.6106, 0.9701, 0.9268], ["O", 0.172, 0.3397, 0.6633], ["Hf", 0.3494, 0.0161, 0.9349], ["N", 0.837, 0.0189, 0.9085], ["O", 0.7013, 0.1825, 0.904], ["N", 0.1785, 0.3713, 0.7769], ["O", 0.8551, 0.8132, 0.795], ["Hf", 0.4273, 0.1705, 0.81], ["O", 0.1693, 0.3818, 0.8403], ["O", 0.3373, 0.1813, 0.6651], ["Hf", 0.2343, 0.0093, 0.7534], ["O", 0.8098, 0.4783, 0.9058], ["Hf", 0.4769, 0.6158, 0.8727], ["O", 0.1255, 0.6351, 0.8974], ["Zn", 0.7866, 0.8821, 0.8333], ["O", 0.4554, 0.2082, 0.9053], ["N", 0.4765, 0.3811, 0.795], ["O", 0.8386, 0.1813, 0.9616], ["O", 0.6751, 0.3407, 0.9634], ["O", 0.0959, 0.8617, 0.8463], ["Hf", 0.3771, 0.4107, 0.7569], ["N", 0.6196, 0.913, 0.777], ["O", 0.7937, 0.5777, 0.8375], ["O", 0.8505, 0.6853, 0.9606], ["O", 0.1147, 0.2883, 0.7175], ["N", 0.004, 0.5209, 0.9578], ["Hf", 0.8355, 0.4494, 0.7], ["N", 0.9621, 0.0596, 0.8462], ["Hf", 0.1036, 0.1976, 0.8119], ["Hf", 0.5003, 0.2302, 0.6993], ["O", 0.3427, 0.7068, 0.7884], ["O", 0.8148, 0.0792, 0.7314], ["O", 0.9161, 0.6431, 0.7167], ["O", 0.0041, 0.0076, 0.6639], ["O", 0.5096, 0.9947, 0.664], ["Hf", 0.1829, 0.4931, 0.6976], ["N", 0.9824, 0.996, 0.9605], ["O", 0.5042, 0.5086, 0.6629], ["O", 0.1321, 0.8238, 0.7743], ["O", 0.3207, 0.4971, 0.9057], ["N", 0.387, 0.5463, 0.7179], ["Hf", 0.9782, 0.2713, 0.7534], ["O", 0.329, 0.6665, 0.9626], ["N", 0.5829, 0.6429, 0.7591], ["O", 0.8251, 0.5553, 0.7844], ["N", 0.4333, 0.9214, 0.9019], ["Hf", 0.3556, 0.3137, 0.9267], ["Hf", 0.9749, 0.8181, 0.6931], ["Hf", 0.8139, 0.8449, 0.9363], ["O", 0.0465, 0.5685, 0.8221], ["Hf", 0.6367, 0.3203, 0.8813], ["O", 0.9529, 0.0934, 0.7798], ["Hf", 0.1783, 0.5113, 0.9353], ["Hf", 0.0123, 0.7045, 0.9281], ["O", 0.9915, 0.4916, 0.6655], ["Hf", 0.4423, 0.7308, 0.7485], ["Hf", 0.5964, 0.6091, 0.7021]]}, "structure_after_r2scan": {"lattice_angstrom": [[9.228, 5.328, 0.0], [-9.228, 5.328, 0.0], [0.0, 0.0, 43.758]], "sites_fractional": [["Si", 0.9978, 0.4981, 0.6273], ["Si", 0.1621, 0.8309, 0.6283], ["Si", 0.999, 0.9996, 0.6263], ["Si", 0.1677, 0.3337, 0.6261], ["Si", 0.3293, 0.6635, 0.6258], ["Si", 0.3351, 0.1673, 0.6264], ["Si", 0.5001, 0.5002, 0.6265], ["Si", 0.6628, 0.8289, 0.6251], ["Si", 0.502, 0.9999, 0.6258], ["Si", 0.6668, 0.3321, 0.6261], ["Si", 0.827, 0.6652, 0.6264], ["Si", 0.833, 0.1649, 0.6262], ["C", 0.1634, 0.6652, 0.6125], ["C", 0.3325, 0.9988, 0.6131], ["C", 0.1671, 0.166, 0.6125], ["C", 0.3331, 0.4995, 0.6119], ["C", 0.4969, 0.8311, 0.6118], ["C", 0.5001, 0.3328, 0.6123], ["C", 0.6639, 0.6648, 0.611], ["C", 0.8321, 0.9979, 0.612], ["C", 0.6671, 0.1662, 0.6118], ["C", 0.8324, 0.4999, 0.6127], ["C", 0.9972, 0.832, 0.6127], ["C", 0.9997, 0.3326, 0.6125], ["Si", 0.1657, 0.6664, 0.5692], ["Si", 0.333, 0.9996, 0.5693], ["Si", 0.1668, 0.1665, 0.5689], ["Si", 0.3334, 0.5001, 0.5688], ["Si", 0.4991, 0.8327, 0.5686], ["Si", 0.5, 0.3332, 0.5689], ["Si", 0.6662, 0.6662, 0.5684], ["Si", 0.8333, 0.9994, 0.5688], ["Si", 0.6667, 0.1665, 0.5687], ["Si", 0.8333, 0.5001, 0.5691], ["Si", 0.9995, 0.8329, 0.5692], ["Si", 1.0, 0.3334, 0.5691], ["C", 0.1667, 0.5, 0.5545], ["C", 0.3333, 0.8333, 0.5545], ["C", 0.1667, 1.0, 0.5545], ["C", 0.3333, 0.3333, 0.5545], ["C", 0.5, 0.6667, 0.5545], ["C", 0.5, 0.1667, 0.5545], ["C", 0.6667, 0.5, 0.5545], ["C", 0.8333, 0.8333, 0.5545], ["C", 0.6667, 1.0, 0.5545], ["C", 0.8333, 0.3333, 0.5545], ["C", 0.0, 0.6667, 0.5545], ["C", 0.0, 0.1667, 0.5545], ["Si", 0.1667, 0.5, 0.5112], ["Si", 0.3333, 0.8333, 0.5112], ["Si", 0.1667, 1.0, 0.5112], ["Si", 0.3333, 0.3333, 0.5112], ["Si", 0.5, 0.6667, 0.5112], ["Si", 0.5, 0.1667, 0.5112], ["Si", 0.6667, 0.5, 0.5112], ["Si", 0.8333, 0.8333, 0.5112], ["Si", 0.6667, 1.0, 0.5112], ["Si", 0.8333, 0.3333, 0.5112], ["Si", 0.0, 0.6667, 0.5112], ["Si", 0.0, 0.1667, 0.5112], ["C", 0.1667, 0.6667, 0.4968], ["C", 0.3333, 0.0, 0.4968], ["C", 0.1667, 0.1667, 0.4968], ["C", 0.3333, 0.5, 0.4968], ["C", 0.5, 0.8333, 0.4968], ["C", 0.5, 0.3333, 0.4968], ["C", 0.6667, 0.6667, 0.4968], ["C", 0.8333, 0.0, 0.4968], ["C", 0.6667, 0.1667, 0.4968], ["C", 0.8333, 0.5, 0.4968], ["C", 0.0, 0.8333, 0.4968], ["C", 0.0, 0.3333, 0.4968], ["Si", 0.1667, 0.6667, 0.4536], ["Si", 0.3333, 0.0, 0.4536], ["Si", 0.1667, 0.1667, 0.4536], ["Si", 0.3333, 0.5, 0.4536], ["Si", 0.5, 0.8333, 0.4536], ["Si", 0.5, 0.3333, 0.4536], ["Si", 0.6667, 0.6667, 0.4536], ["Si", 0.8333, 0.0, 0.4536], ["Si", 0.6667, 0.1667, 0.4536], ["Si", 0.8333, 0.5, 0.4536], ["Si", 0.0, 0.8333, 0.4536], ["Si", 0.0, 0.3333, 0.4536], ["C", 1.0, 0.5, 0.4394], ["C", 0.1667, 0.8333, 0.4394], ["C", 0.0, 0.0, 0.4394], ["C", 0.1667, 0.3333, 0.4394], ["C", 0.3333, 0.6667, 0.4394], ["C", 0.3333, 0.1667, 0.4394], ["C", 0.5, 0.5, 0.4394], ["C", 0.6667, 0.8333, 0.4394], ["C", 0.5, 1.0, 0.4394], ["C", 0.6667, 0.3333, 0.4394], ["C", 0.8333, 0.6667, 0.4394], ["C", 0.8333, 0.1667, 0.4394], ["Si", 1.0, 0.5, 0.3961], ["Si", 0.1667, 0.8333, 0.3961], ["Si", 0.0, 0.0, 0.3961], ["Si", 0.1667, 0.3333, 0.3961], ["Si", 0.3333, 0.6667, 0.3961], ["Si", 0.3333, 0.1667, 0.3961], ["Si", 0.5, 0.5, 0.3961], ["Si", 0.6667, 0.8333, 0.3961], ["Si", 0.5, 1.0, 0.3961], ["Si", 0.6667, 0.3333, 0.3961], ["Si", 0.8333, 0.6667, 0.3961], ["Si", 0.8333, 0.1667, 0.3961], ["C", 0.1667, 0.6667, 0.3817], ["C", 0.3333, 0.0, 0.3817], ["C", 0.1667, 0.1667, 0.3817], ["C", 0.3333, 0.5, 0.3817], ["C", 0.5, 0.8333, 0.3817], ["C", 0.5, 0.3333, 0.3817], ["C", 0.6667, 0.6667, 0.3817], ["C", 0.8333, 0.0, 0.3817], ["C", 0.6667, 0.1667, 0.3817], ["C", 0.8333, 0.5, 0.3817], ["C", 0.0, 0.8333, 0.3817], ["C", 0.0, 0.3333, 0.3817], ["H", 0.1667, 0.6667, 0.3572], ["H", 0.3333, 0.0, 0.3572], ["H", 0.1667, 0.1667, 0.3572], ["H", 0.3333, 0.5, 0.3572], ["H", 0.5, 0.8333, 0.3572], ["H", 0.5, 0.3333, 0.3572], ["H", 0.6667, 0.6667, 0.3572], ["H", 0.8333, 0.0, 0.3572], ["H", 0.6667, 0.1667, 0.3572], ["H", 0.8333, 0.5, 0.3572], ["H", 0.0, 0.8333, 0.3572], ["H", 0.0, 0.3333, 0.3572], ["Si", 0.0018, 0.5038, 0.9987], ["Si", 0.169, 0.8351, 0.0002], ["Si", 0.9987, 0.9984, 0.9996], ["Si", 0.1698, 0.3337, 0.9993], ["Si", 0.3349, 0.668, 0.0013], ["Si", 0.333, 0.1668, 0.999], ["Si", 0.5001, 0.4956, 0.9991], ["Si", 0.6641, 0.8355, 0.0002], ["Si", 0.503, 0.0027, 0.9997], ["Si", 0.6676, 0.3333, 0.0006], ["Si", 0.8373, 0.6684, 0.9994], ["Si", 0.8342, 0.1673, 0.0004], ["C", 0.1676, 0.6677, 0.014], ["C", 0.3344, 0.0008, 0.014], ["C", 0.1663, 0.1663, 0.014], ["C", 0.336, 0.5006, 0.0141], ["C", 0.499, 0.8343, 0.015], ["C", 0.5009, 0.3326, 0.0141], ["C", 0.6677, 0.6663, 0.0127], ["C", 0.8329, 0.0008, 0.0145], ["C", 0.6691, 0.1681, 0.0147], ["C", 0.8351, 0.5018, 0.0139], ["C", 0.002, 0.8335, 0.0142], ["C", 0.0022, 0.336, 0.0133], ["Si", 0.1665, 0.6667, 0.0575], ["Si", 0.3333, 0.0001, 0.0572], ["Si", 0.1664, 0.1665, 0.0571], ["Si", 0.3339, 0.4997, 0.0574], ["Si", 0.4997, 0.8336, 0.0577], ["Si", 0.4999, 0.3332, 0.0573], ["Si", 0.6667, 0.6662, 0.0569], ["Si", 0.8331, 0.0003, 0.0574], ["Si", 0.667, 0.1666, 0.0576], ["Si", 0.8339, 0.5005, 0.0573], ["Si", 0.0005, 0.8335, 0.0574], ["Si", 0.0003, 0.3339, 0.057], ["C", 0.1667, 0.5, 0.0718], ["C", 0.3333, 0.8333, 0.0718], ["C", 0.1667, 1.0, 0.0718], ["C", 0.3333, 0.3333, 0.0718], ["C", 0.5, 0.6667, 0.0718], ["C", 0.5, 0.1667, 0.0718], ["C", 0.6667, 0.5, 0.0718], ["C", 0.8333, 0.8333, 0.0718], ["C", 0.6667, 1.0, 0.0718], ["C", 0.8333, 0.3333, 0.0718], ["C", 0.0, 0.6667, 0.0718], ["C", 0.0, 0.1667, 0.0718], ["Si", 0.1667, 0.5, 0.1151], ["Si", 0.3333, 0.8333, 0.1151], ["Si", 0.1667, 1.0, 0.1151], ["Si", 0.3333, 0.3333, 0.1151], ["Si", 0.5, 0.6667, 0.1151], ["Si", 0.5, 0.1667, 0.1151], ["Si", 0.6667, 0.5, 0.1151], ["Si", 0.8333, 0.8333, 0.1151], ["Si", 0.6667, 1.0, 0.1151], ["Si", 0.8333, 0.3333, 0.1151], ["Si", 0.0, 0.6667, 0.1151], ["Si", 0.0, 0.1667, 0.1151], ["C", 0.1667, 0.6667, 0.1295], ["C", 0.3333, 0.0, 0.1295], ["C", 0.1667, 0.1667, 0.1295], ["C", 0.3333, 0.5, 0.1295], ["C", 0.5, 0.8333, 0.1295], ["C", 0.5, 0.3333, 0.1295], ["C", 0.6667, 0.6667, 0.1295], ["C", 0.8333, 0.0, 0.1295], ["C", 0.6667, 0.1667, 0.1295], ["C", 0.8333, 0.5, 0.1295], ["C", 0.0, 0.8333, 0.1295], ["C", 0.0, 0.3333, 0.1295], ["Si", 0.1667, 0.6667, 0.1726], ["Si", 0.3333, 0.0, 0.1726], ["Si", 0.1667, 0.1667, 0.1726], ["Si", 0.3333, 0.5, 0.1726], ["Si", 0.5, 0.8333, 0.1726], ["Si", 0.5, 0.3333, 0.1726], ["Si", 0.6667, 0.6667, 0.1726], ["Si", 0.8333, 0.0, 0.1726], ["Si", 0.6667, 0.1667, 0.1726], ["Si", 0.8333, 0.5, 0.1726], ["Si", 0.0, 0.8333, 0.1726], ["Si", 0.0, 0.3333, 0.1726], ["C", 1.0, 0.5, 0.1869], ["C", 0.1667, 0.8333, 0.1869], ["C", 0.0, 0.0, 0.1869], ["C", 0.1667, 0.3333, 0.1869], ["C", 0.3333, 0.6667, 0.1869], ["C", 0.3333, 0.1667, 0.1869], ["C", 0.5, 0.5, 0.1869], ["C", 0.6667, 0.8333, 0.1869], ["C", 0.5, 1.0, 0.1869], ["C", 0.6667, 0.3333, 0.1869], ["C", 0.8333, 0.6667, 0.1869], ["C", 0.8333, 0.1667, 0.1869], ["Si", 1.0, 0.5, 0.2302], ["Si", 0.1667, 0.8333, 0.2302], ["Si", 0.0, 0.0, 0.2302], ["Si", 0.1667, 0.3333, 0.2302], ["Si", 0.3333, 0.6667, 0.2302], ["Si", 0.3333, 0.1667, 0.2302], ["Si", 0.5, 0.5, 0.2302], ["Si", 0.6667, 0.8333, 0.2302], ["Si", 0.5, 1.0, 0.2302], ["Si", 0.6667, 0.3333, 0.2302], ["Si", 0.8333, 0.6667, 0.2302], ["Si", 0.8333, 0.1667, 0.2302], ["C", 0.1667, 0.6667, 0.2446], ["C", 0.3333, 0.0, 0.2446], ["C", 0.1667, 0.1667, 0.2446], ["C", 0.3333, 0.5, 0.2446], ["C", 0.5, 0.8333, 0.2446], ["C", 0.5, 0.3333, 0.2446], ["C", 0.6667, 0.6667, 0.2446], ["C", 0.8333, 0.0, 0.2446], ["C", 0.6667, 0.1667, 0.2446], ["C", 0.8333, 0.5, 0.2446], ["C", 0.0, 0.8333, 0.2446], ["C", 0.0, 0.3333, 0.2446], ["H", 0.1667, 0.6667, 0.269], ["H", 0.3333, 0.0, 0.269], ["H", 0.1667, 0.1667, 0.269], ["H", 0.3333, 0.5, 0.269], ["H", 0.5, 0.8333, 0.269], ["H", 0.5, 0.3333, 0.269], ["H", 0.6667, 0.6667, 0.269], ["H", 0.8333, 0.0, 0.269], ["H", 0.6667, 0.1667, 0.269], ["H", 0.8333, 0.5, 0.269], ["H", 0.0, 0.8333, 0.269], ["H", 0.0, 0.3333, 0.269], ["Hf", 0.5073, 0.8372, 0.819], ["Hf", 0.8364, 0.118, 0.8689], ["O", 0.6687, 0.328, 0.6637], ["O", 0.5593, 0.4622, 0.8818], ["N", 0.65, 0.8335, 0.9612], ["N", 0.8202, 0.2605, 0.7791], ["O", 0.4013, 0.9534, 0.8336], ["O", 0.3172, 0.6603, 0.6637], ["Zn", 0.7792, 0.6177, 0.8766], ["O", 0.674, 0.9846, 0.8447], ["N", 0.9053, 0.7699, 0.9014], ["Hf", 0.6634, 0.5782, 0.7984], ["O", 0.9967, 0.4175, 0.7226], ["Hf", 0.333, 0.8406, 0.6898], ["N", 0.8927, 0.3176, 0.8517], ["N", 0.4684, 0.0897, 0.7719], ["Hf", 0.0903, 0.4602, 0.8646], ["O", 0.3626, 0.0102, 0.715], ["O", 0.2622, 0.686, 0.7217], ["O", 0.6808, 0.2084, 0.7149], ["N", 0.335, 0.1685, 0.9604], ["O", 0.5963, 0.7421, 0.9043], ["Hf", 0.2864, 0.8302, 0.8709], ["Zn", 0.2005, 0.5171, 0.8023], ["O", 0.4909, 0.4827, 0.9607], ["O", 0.3534, 0.2367, 0.7269], ["N", 0.5089, 0.0067, 0.9609], ["Hf", 0.6507, 0.0981, 0.7568], ["N", 0.1566, 0.83, 0.6677], ["O", 0.6332, 0.4317, 0.7131], ["Hf", 0.0227, 0.1584, 0.9336], ["O", 0.6214, 0.2656, 0.8371], ["O", 0.7745, 0.821, 0.7125], ["O", 0.1715, 0.8338, 0.9616], ["N", 0.082, 0.9835, 0.724], ["O", 0.5386, 0.8985, 0.718], ["O", 0.3484, 0.6841, 0.8547], ["N", 0.1756, 0.3389, 0.9596], ["Zn", 0.4981, 0.6531, 0.9444], ["Hf", 0.8254, 0.3882, 0.8145], ["Hf", 0.0519, 0.9634, 0.8801], ["O", 0.8133, 0.667, 0.6639], ["N", 0.17, 0.1565, 0.9044], ["Hf", 0.1717, 0.1573, 0.6945], ["O", 0.6558, 0.8238, 0.6625], ["Hf", 0.8281, 0.3366, 0.9369], ["O", 0.231, 0.1021, 0.797], ["O", 0.1803, 0.8908, 0.9044], ["O", 0.0129, 0.3379, 0.9081], ["N", 0.603, 0.6961, 0.8316], ["Hf", 0.8062, 0.8906, 0.7591], ["Hf", 0.0078, 0.7266, 0.8076], ["O", 0.8278, 0.1534, 0.6634], ["Hf", 0.718, 0.9887, 0.6915], ["Hf", 0.6152, 0.9674, 0.927], ["O", 0.1755, 0.3354, 0.6637], ["Hf", 0.3504, 0.0094, 0.9354], ["N", 0.8403, 0.0104, 0.9088], ["O", 0.706, 0.1769, 0.9032], ["N", 0.189, 0.3615, 0.7778], ["O", 0.8697, 0.8069, 0.7947], ["Hf", 0.4401, 0.1613, 0.8101], ["O", 0.1921, 0.3764, 0.8414], ["O", 0.3422, 0.176, 0.6651], ["Hf", 0.2448, 0.0036, 0.7535], ["O", 0.8093, 0.4668, 0.9049], ["Hf", 0.4849, 0.6052, 0.8722], ["O", 0.1306, 0.6256, 0.8979], ["Zn", 0.7963, 0.8727, 0.8325], ["O", 0.4549, 0.1992, 0.9058], ["N", 0.4916, 0.3733, 0.794], ["O", 0.8383, 0.1749, 0.9618], ["O", 0.6818, 0.3365, 0.9633], ["O", 0.1045, 0.8524, 0.8466], ["Hf", 0.3865, 0.4017, 0.7565], ["N", 0.6322, 0.9051, 0.7768], ["O", 0.8038, 0.5683, 0.837], ["O", 0.854, 0.6802, 0.961], ["O", 0.1336, 0.2872, 0.7188], ["N", 0.0069, 0.5143, 0.9579], ["Hf", 0.8437, 0.4401, 0.7002], ["N", 0.9714, 0.049, 0.8464], ["Hf", 0.115, 0.1898, 0.8125], ["Hf", 0.5087, 0.2199, 0.6984], ["O", 0.3551, 0.6955, 0.7882], ["O", 0.83, 0.0744, 0.7314], ["O", 0.9218, 0.6359, 0.7161], ["O", 0.0071, 0.0049, 0.6646], ["O", 0.5101, 0.9977, 0.664], ["Hf", 0.1955, 0.4893, 0.698], ["N", 0.9797, 0.9867, 0.9609], ["O", 0.5072, 0.5052, 0.6634], ["O", 0.1471, 0.8192, 0.7746], ["O", 0.3238, 0.4899, 0.9056], ["N", 0.398, 0.5402, 0.7184], ["Hf", 0.9903, 0.2652, 0.7538], ["O", 0.3286, 0.6595, 0.963], ["N", 0.5973, 0.6364, 0.7579], ["O", 0.8408, 0.5484, 0.7844], ["N", 0.4374, 0.9146, 0.9026], ["Hf", 0.3588, 0.3079, 0.9268], ["Hf", 0.98, 0.813, 0.6932], ["Hf", 0.8129, 0.8339, 0.9359], ["O", 0.0611, 0.5638, 0.8231], ["Hf", 0.6339, 0.3097, 0.8818], ["O", 0.9635, 0.0871, 0.7805], ["Hf", 0.1817, 0.5043, 0.9353], ["Hf", 0.0193, 0.699, 0.9287], ["O", 0.9928, 0.4889, 0.6652], ["Hf", 0.4542, 0.7258, 0.7482], ["Hf", 0.611, 0.6028, 0.7018]]}, "definitions": "The barrier for holes is the channel's valence edge less the insulator's, and that for electrons is the insulator's conduction edge less the channel's. By our own rule, the glass's valence edge passes over one filled level for every 20 anions, which in oxides usually puts it 0.2 to 0.7 eV under the highest, and with nitrogen can put it further. Its conduction edge passes over up to as many empty levels that are spread over fewer than ten atoms.", "run_times": ["r²SCAN and HSE06 on the channel's crystal (8 atoms): 8 s on 16 vCPUs (Intel Xeon).", "melt, quench and vibrations of the glass with PET-MAD, 6 runs (106 atoms): 1,632 to 2,166 s each on 4 vCPUs (AMD EPYC).", "r²SCAN relaxation of the glass in the DFT code, 6 runs (106 atoms): 338 to 755 s each on 16 vCPUs (Intel Xeon).", "levels of the glass in the DFT code, once with HSE06 and twice with dielectric-dependent PBE0, 6 runs (106 atoms): 759 to 1,312 s each on 16 vCPUs (Intel Xeon).", "melt and quench of the insulator on the channel with PET-MAD, 10 runs (279 atoms): 999 to 1,825 s each on 16 vCPUs (AMD EPYC).", "r²SCAN relaxation of the stack in the DFT code, 10 runs (375 atoms): 282 to 526 s each on 16 vCPUs (Intel Xeon)."]}